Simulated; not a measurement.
{"formula": "Mg2Pd2Sn", "space_group": "P4/mbm", "property": "plasma frequency and Fermi velocity", "method": {"name": "r²SCAN", "program": "The DFT code and BoltzTraP2 26.3.1", "known_error": "In our tests on 28 metals, its plasma frequencies missed the measured ones by 13% in the median and were mostly too high, most of all in the magnets Fe and FeSn, at 1.7 and 2.6 times the measured."}, "notes": ["BoltzTraP2 interpolated the bands from 756 irreducible k-points. The sums over the Fermi surface are at 300 K, without spin–orbit coupling. The plasma frequency is Drude's, unscreened. All electrons are taken to have one mean free path λ, which isn't calculated. Correlations that make electrons heavier are left out."], "values": {"plasma_frequency_eV": 5.66, "rms_fermi_velocity_1e5_m_per_s": 8.47, "resistivity_times_mean_free_path_1e-16_ohm_m2": 13.8, "lowest_plasma_frequency_eV": 5.5, "highest_plasma_frequency_eV": 5.97, "resistivity_times_mean_free_path_along_best_axis_1e-16_ohm_m2": 12.4, "resistivity_times_mean_free_path_along_worst_axis_1e-16_ohm_m2": 14.6}, "structure": {"cell": {"a": 7.309, "c": 3.345}, "sites": [["Mg", "4g", 0.1521, 0.6521, 0], ["Pd", "4h", 0.3567, 0.8567, 0.5], ["Sn", "2b", 0, 0, 0.5]], "relaxed_in": "r²SCAN", "starting_structure": "a calculated one from the Alexandria database"}, "ground_state": {"method": "r²SCAN", "program": "dft", "energy_above_hull_meV_per_atom": 64, "magnetic_order": "none"}, "notes_on_the_results": {"notes": ["The plasma frequency is 5.50 eV in the ab plane and 5.97 along c, with a root mean square of 5.66. On their own k-mesh, these sums have 0.31 states per eV and atom at the Fermi level.", "The resistivity times λ is 14.6 × 10⁻¹⁶ Ω m² in the ab plane and 12.4 along c, with a harmonic mean of 13.8."]}, "run_times": {"this_property": ["r²SCAN single point with band energies (10 atoms, 252 k-points, bands at 54 k-points): 16 s on 4 vCPUs (AMD EPYC).", "r²SCAN single point with band energies, 6 runs (10 atoms, 252 k-points): from 8 s (bands at 130 k-points) to 17 s (bands at 756 k-points) on 16 vCPUs (AMD EPYC), summing to 74 s.", "BoltzTraP2, band interpolation and Boltzmann transport, 4 runs (10 atoms): from 10 s (6 bands, 54 irreducible k-points) to 15 s (7 bands, 756 irreducible k-points) on 4 vCPUs (AMD EPYC), summing to 51 s.", "Together these used 24 vCPU-minutes."]}}